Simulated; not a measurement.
{"formula": "Eu2W3O12", "space_group": "C2/c", "property": "the electronic and static permittivities, Born charges and optical vibrations at Γ", "method": {"name": "the dielectric response, starting from the crystal as relaxed in r²SCAN", "program": "our DFT code", "run_in": "PBEsol+U", "as_run": ["Perturbation theory here doesn't take r²SCAN with spin, so the crystal was relaxed again in PBEsol+U, with a U of 8.8 eV on Eu and 6.2 eV on W. Its cell is then 0.7% smaller, and its gap on the k-mesh is 2.82 eV."], "by_quantity": ["birefringence: PBEsol+U, of the electrons alone, at long wavelengths, on the crystal relaxed again in that, with a U of 8.8 eV on Eu and 6.2 eV on W; in size", "electronic permittivity, static permittivity: PBEsol+U, on the crystal relaxed again in that, with a U of 8.8 eV on Eu and 6.2 eV on W", "refractive index: PBEsol+U, of the electrons alone, at long wavelengths, on the crystal relaxed again in that, with a U of 8.8 eV on Eu and 6.2 eV on W"], "in_general": "Perturbation theory gives the electronic permittivity and Born charges, without dispersion corrections. Where it can't take the ground state's functional, the crystal is relaxed in another. Harmonic vibrations give the ions' part. Against measurements, r²SCAN's electronic permittivity was typically 5% off (HSE06's 2%), at worst 31% high or 66% low, and the top frequency 3%. Across 120 crystals, r²SCAN's static permittivity was typically 4% off below 20, and 21% above. Our DFT code gives the electrons' response and force constants. A repeat uses VASP. Our own scripts take slopes where VASP gives only forces or Berry phases, impose symmetry and sum rules, find the modes, and apply Gonze and Lee's formulas.", "caveats": ["In our tests on other crystals, without a U, PBEsol's electronic permittivity was typically 10% above measurement, and more at narrow gaps."]}, "notes": ["Our DFT code calculated the response to a field and the vibrations at Γ by perturbation theory in PBEsol+U, for the relaxed crystal, in its magnetic order."], "caution": "Some of these results are doubtful; see the notes after them.", "structure": {"cell": {"a": 7.678, "b": 11.409, "c": 11.497, "beta": 109.32}, "sites": [["Eu", "8f", 0.1642, 0.1234, 0.0926], ["W", "4e", 0, 0.8678, 0.25], ["W", "8f", 0.1458, 0.3925, 0.5543], ["O", "8f", 0.0554, 0.2833, 0.444], ["O", "8f", 0.0568, 0.4643, 0.9203], ["O", "8f", 0.1257, 0.2107, 0.8896], ["O", "8f", 0.1375, 0.0453, 0.4559], ["O", "8f", 0.1673, 0.0425, 0.7207], ["O", "8f", 0.2261, 0.3182, 0.6986]], "relaxed_in": "r²SCAN", "starting_structure": "a measured one from the Crystallography Open Database"}, "values": {"electronic_permittivity": 4.18, "static_permittivity": 11.7, "refractive_index": 2.044, "birefringence": 0.045, "lowest_optical_vibration_at_Γ_in_cm⁻¹": 35, "highest_vibration_at_Γ_without_the_longitudinal_shift_in_cm⁻¹": 936, "highest_vibration_at_Γ_with_the_longitudinal_shift_in_cm⁻¹": 955}, "notes_on_the_results": {"notes": ["Perturbation theory here doesn't take r²SCAN with spin, so the crystal was relaxed again in PBEsol+U, with a U of 8.8 eV on Eu and 6.2 eV on W. Its cell is then 0.7% smaller, and its gap on the k-mesh is 2.82 eV. In our tests on other crystals, without a U, PBEsol's electronic permittivity was typically 10% above measurement, and more at narrow gaps.", "Electronic permittivity ε∞, with the ions held: 4.20 along b, and from 4.07 to 4.26 in the plane of a and c, with a mean of 4.18. Well below the gap and above the vibrations, the mean gives a refractive index of 2.044, and the birefringence is 0.045.", "Born charges in e, as means over directions, with their range over an element's sites: Eu +4.59, W +4.89 to +5.21, O −2.31 to −1.73.", "Static permittivity, with the ions free and the cell held: 10.8 along b, and from 11.6 to 12.6 in the plane of a and c, with a mean of 11.7. Of the 7.49 that the ions add to the mean, 1.41 comes from the vibration at 157 cm⁻¹ (kinetic energy 48% Eu, 34% O and 18% W) and 1.29 from that at 151 cm⁻¹ (57% Eu, 25% O and 17% W). The lowest vibration that adds 0.1 or more is at 90 cm⁻¹ (82% W and 15% O), and adds 0.11. The polar vibrations' mean frequency, weighted by what each adds and taken over inverse squares, is 181 cm⁻¹. That leaves out those under 75 cm⁻¹, which together add only 0.10.", "Optical vibrations at Γ, without the longitudinal shift, run from 35 to 936 cm⁻¹, and number 99. The lowest one's kinetic energy is 53% W, 29% Eu and 18% O, and the highest one's 99% O. With the field that a long polar wave brings, the highest frequency in any direction is 955 cm⁻¹."], "on_the_method": {"caveats": ["The U on europium was fitted here to EuO's measured band gap, on which the electrons' permittivity depends, though not to any measured permittivity."]}}, "run_times": {"this_calculation": ["Our DFT code, PBEsol+U single point, 2 runs (34 atoms, 24 k-points, spin-polarised): 36 to 84 s each on 4 vCPUs (AMD EPYC).", "Our DFT code, PBEsol+U single point (34 atoms, 96 k-points, spin-polarised): 89 s on 16 vCPUs (AMD EPYC).", "Our DFT code, PBEsol+U search for the lowest filling of the orbitals (34 atoms, 9 k-points, spin-polarised, light settings): 3.6 min on 4 vCPUs (AMD EPYC).", "Our DFT code, PBEsol+U relaxation (34 atoms, 24 k-points, spin-polarised, 10 steps): 2.6 min on 16 vCPUs (AMD EPYC).", "Our DFT code, PBEsol+U single point with band energies, 2 runs (34 atoms, 96 k-points, spin-polarised): 85 s (bands at 77 k-points) and 1.8 min (bands at 33 k-points) on 16 vCPUs.", "Our DFT code, PBEsol+U DFPT Γ-point phonons, permittivity and Born charges with their ground state (34 atoms, 45 k-points, 96-point k-mesh for the field's response in a reduced basis, spin-polarised): 78 min on 32 vCPUs (AMD EPYC).", "Together these used 44 vCPU-hours."]}}